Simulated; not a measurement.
{"formula": "Cu4MnSi2S7", "space_group": "C2", "property": "relaxed structure and formation energy", "method": {"name": "r²SCAN", "program": "dft", "known_error": "On compounds other than oxides and halides in our tests, it missed measured formation enthalpies by 0.06 eV per atom and volumes by 1.6% on average. Its competing phases and elements may have used one too. Put on one zero, their energies agreed within 0.13 meV per atom in nine of ten, but about one magnetic run in fifty ended in another state."}, "notes": ["A learned potential took the relaxation's first steps, and DFT finished it. No distortion of lower symmetry was looked for, except any that an order of spins or orbitals brings, so the crystal may be unstable against one.", "The hull is built from a list of measured and predicted phases of these elements, in the same method. Most of those were relaxed by a learned potential and then loosely by DFT, which in a few left the potential's cell as it was.", "In our tests the cohesive energies of 22 transition metals missed by 0.4 eV per atom on average, and a compound carries its elements' errors in proportion.", "A label such as Cu1 counts that element's sites, in the structure's order.", "Our list of phases has no other structure of this formula, so none was compared.", "Its gap is called direct or indirect in the zone of the magnetic cell, which is twice as large as the crystal's primitive cell and folds its bands.", "r²SCAN can choose the wrong magnetic order, or give one to a crystal that really has none."], "caution": "Some of these results are doubtful; see the notes after them.", "values": {"formation_energy_eV_per_atom": -0.647, "energy_above_hull_meV_per_atom": 0, "cohesive_energy_eV_per_atom": 4.13, "band_gap_eV": 1.61, "gap_is_direct": false, "least_direct_gap_eV": 1.62, "density_g_per_cm3": 3.9, "volume_Å3_per_atom": 17.93, "magnetic_order": "antiferromagnetic", "kind_of_order_is_decided_in_this_method": true, "net_moment_μB_per_formula_unit": 0.0, "dimensions_of_bonding": 3, "is_polar": true, "nearest_neighbours_Å": {"Si–S": 2.11, "Cu–S": 2.28, "Mn–S": 2.41}, "neighbours": {"Cu1 and Cu2": "4 S at 2.28 to 2.32 Å [CuS₄ tetrahedron, angles 105 to 114°]", "Mn": "4 S at 2.41 Å [MnS₄ tetrahedron, angles 104 to 117°]", "Si": "4 S at 2.11 to 2.24 Å [SiS₄ tetrahedron, angles 107 to 114°]", "S1": "2 Si at 2.24 Å and 2 Cu at 2.32 Å", "S2 and S3": "1 Si at 2.13 to 2.14 Å, 2 Cu at 2.29 to 2.30 Å and 1 Mn at 2.41 Å", "S4": "1 Si at 2.11 Å and 3 Cu (2 at 2.28 and 1 at 2.30 Å)"}, "shortest_distances_of_other_pairs_Å": {"Cu–Cu": 3.57, "Cu–Si": 3.57, "Cu–Mn": 3.59, "Si–Si": 3.65, "Mn–Si": 3.77}, "lowest_mixture_of_other_formulas": [{"formula": "Cu2MnSiS4", "space_group": "Pmn2_1", "share_of_atoms": 0.571, "formation_energy_eV_per_atom": -0.714, "structure_is_from": "the Materials Project"}, {"formula": "Cu5Si2S7", "space_group": "C2", "share_of_atoms": 0.364, "formation_energy_eV_per_atom": -0.55, "structure_is_by_analogy": true}, {"formula": "SiS2", "space_group": "Ibam", "share_of_atoms": 0.049, "formation_energy_eV_per_atom": -0.759, "structure_is_from": "the Materials Project"}, {"formula": "Cu4Si", "space_group": "P2_13", "share_of_atoms": 0.016, "formation_energy_eV_per_atom": -0.081, "structure_is_from": "our own calculations"}], "energy_above_that_mixture_meV_per_atom": 0}, "structure": {"cell": {"a": 11.522, "b": 5.324, "c": 8.298, "beta": 99.52}, "sites": [["Cu", "4c", 0.1403, -0.0003, 0.4359], ["Cu", "4c", 0.2091, 0.5, 0.1424], ["Mn", "2a", 0, 0.0166, 0], ["Si", "4c", 0.077, 0.5215, 0.7108], ["S", "2b", 0, 0.2788, 0.5], ["S", "4c", 0.0645, 0.7381, 0.2262], ["S", "4c", 0.1471, 0.2765, 0.9074], ["S", "4c", 0.215, 0.741, 0.6469]], "relaxed_in": "r²SCAN", "before_relaxation": {"source": "a guess, made by putting other elements into another crystal's structure, and relaxing or resizing it with learned potentials", "space_group": "C2", "cell": {"a": 11.561, "b": 5.316, "c": 8.244, "beta": 98.98}, "sites": [["Cu", "4c", 0.14, 0, 0.4342], ["Cu", "4c", 0.2099, 0.4998, 0.1421], ["Mn", "2a", 0, 0.0119, 0], ["Si", "4c", 0.0771, 0.5191, 0.7109], ["S", "2b", 0, 0.2775, 0.5], ["S", "4c", 0.0644, 0.7349, 0.2267], ["S", "4c", 0.1464, 0.2749, 0.908], ["S", "4c", 0.2145, 0.7396, 0.6466]]}}, "notes_on_the_results": {"notes": ["Through its 4 S, Cu1 shares corners with 6 Cu (Cu–S–Cu 100 to 111°), 1 Mn and 5 Si. Through its 4 S, Cu2 shares corners with 5 Cu (Cu–S–Cu 106 to 111°), 3 Mn and 4 Si. Through its 4 S, Mn shares corners with 8 Cu and 4 Si. Through its 4 S, Si shares corners with 9 Cu, 2 Mn and 1 Si (Si–S–Si 109°).", "The formation energy is relative to fcc Cu, antiferromagnetic δ-Mn (lower in r²SCAN than its usual form), diamond Si and orthorhombic S₈.", "The Cu₅Si₂S₇ in the mixture lies 8 meV per atom below a measured form, which is in space group Cc (COD 2107232).", "The relaxed crystal is itself among the listed phases, one built by analogy with a form of Cu₄NiSi₂S₇.", "Without a U, the gap in r²SCAN of a compound with moments on an open d shell can be several times too narrow."]}, "run_times": {"relaxation_and_ground_state": ["The learned potential PET-OMat, first guess at the structure, which DFT may not use (14 atoms): 15 s on 4 vCPUs (AMD EPYC).", "r²SCAN single point, 7 runs (spin-polarised): from 16 s (14 atoms, 36 k-points, light settings) to 32 s (28 atoms, 16 k-points, light settings) on 4 vCPUs (AMD EPYC), summing to 2.7 min.", "r²SCAN single point, 6 runs (spin-polarised): from 15 s (28 atoms, 18 k-points, light settings) to 68 s (28 atoms, 96 k-points) on 16 vCPUs, summing to 3.0 min.", "r²SCAN relaxation (14 atoms, 50 k-points, spin-polarised, 5 steps): 18 s on 16 vCPUs (AMD EPYC).", "r²SCAN single point with band energies, 3 runs (28 atoms, 96 k-points, spin-polarised): from 60 s (bands at 15 k-points) to 2.6 min (bands at 109 k-points) on 16 vCPUs (AMD EPYC), summing to 5.2 min.", "Together these used 2.5 vCPU-hours."]}}